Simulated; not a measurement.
{"formula": "CsMnP", "space_group": "P4/nmm", "property": "magnetic ordering temperature, exchange couplings and magnons", "method": {"name": "r²SCAN linear response, with a classical Monte Carlo", "program": "The DFT code and UppASD 6.0.2"}, "notes": ["The spins are turned slightly, with all the electrons free to relax, and the energy is mapped on E = −Σ J e·e over pairs of unit vectors, so a positive J favours parallel spins.", "The Curie–Weiss temperature is much rougher than an ordering temperature, and can have the wrong sign where couplings compete.", "A coupling's neighbours are the number of such pairs that an atom of its first site has, on average.", "With the same couplings, quantum spins S would have mean-field and Curie–Weiss temperatures (S + 1)/S times as large as these classical ones.", "The remaining notes are on the crystal's structure and ground state.", "Without a U, the gap in r²SCAN+rVV10 of a compound with moments on an open d shell can be several times too narrow.", "r²SCAN+rVV10 can choose the wrong magnetic order, or give one to a crystal that really has none."], "caution": "Some of these results are doubtful; see the notes after them.", "values": {"neel_temperature_K": 321, "mean_field_temperature_K": 1040, "curie_weiss_temperature_K": -2240, "model_keeps_the_order": true, "magnon_bandwidth_meV": null, "mean_spins_with_what_they_induce_μB": {"Mn": 4.54}, "chief_couplings": [{"pair": "Mn–Mn", "distance_Å": 2.99, "neighbours": 4, "spins": "opposed", "J_meV": -104.3}, {"pair": "Mn–Mn", "distance_Å": 4.22, "neighbours": 4, "spins": "parallel", "J_meV": -38.7}, {"pair": "Mn–Mn", "distance_Å": 5.97, "neighbours": 4, "spins": "parallel", "J_meV": 0.9}, {"pair": "Mn–Mn", "distance_Å": 8.85, "neighbours": 2, "spins": "half opposed", "J_meV": -0.8}]}, "structure": {"origin_choice": 2, "cell": {"a": 4.222, "c": 8.854}, "sites": [["Cs", "2c", 0.25, 0.25, 0.3483], ["Mn", "2a", 0.75, 0.25, 0], ["P", "2c", 0.25, 0.25, 0.8519]], "relaxed_in": "r²SCAN+rVV10", "starting_structure": "a measured one from the Crystallography Open Database"}, "measured": ["The measured magnetic order is antiferromagnetic, in a pattern that doubles the cell along c, by neutron diffraction (Schucht et al., Zeitschrift für anorganische und allgemeine Chemie, 1999).", "A real order can be non-collinear, or repeat over a longer distance than any of the few arrangements that are calculated."], "ground_state": {"method": "r²SCAN+rVV10", "program": "dft", "energy_above_hull_meV_per_atom": 0, "magnetic_order": "antiferromagnetic"}, "notes_on_the_results": {"notes": ["In this calculation it is an insulator.", "All of one atom's couplings add up to: Mn +269 meV. In such a sum each counts as positive where it favours this order. The model fades them out between 7 and 14 Å, and each sum is of the faded ones, though the chief couplings are given whole. In the model, parallel spins lie 423 meV per spin above this order, with the structure held.", "Cooled in UppASD, the model ends in another collinear order, 0.44 meV per spin below this order. That gain is only 0.3% of the cooled state's energy. In that state the Mn–Mn pairs at 8.85 Å that are parallel in this order have a mean cosine of −1.00, and the Mn–Mn pairs at 9.34 Å that are opposed in this order have a mean cosine of +1.00. It differs only in how its layers are stacked, so it counts as the same.", "In one direction its order has next to no stiffness, since its layers or chains are hardly coupled or since couplings cancel, and a lone layer or chain of such spins never quite orders. So the Monte Carlo's figure is only an estimate: the temperature at which the order spreads across the finite sample that was simulated, or across one of its layers. Whether and where the real crystal orders would depend on its anisotropy and on quantum fluctuations, which are left out. Couplings that oppose this order cancel 37% of those that favour it. The Monte Carlo's figure is sensitive to errors in that share.", "Since this order isn't stable in the model, it has no magnons.", "The response is on a k-mesh of 64 points, with a smearing of 0.05 eV.", "For Cr, Mn, Fe and Ni, r²SCAN's couplings are usually too strong (judging by Alaei et al., arXiv:2504.15764). Classical spins order too low, which partly hides that in the temperature."]}, "run_times": {"this_property": ["r²SCAN single point (24 atoms, 49 k-points, spin-polarised, light settings): 8 s on 16 vCPUs (AMD EPYC).", "r²SCAN single point with exchange couplings (24 atoms, 64 k-points, spin-polarised): 11 min on 16 vCPUs (Intel Xeon).", "UppASD, classical Heisenberg Monte Carlo temperature scan with the model's ground state (8 spins and 632 couplings per cell, supercells of some thousands of spins): 11 min on 2 vCPUs (Intel Xeon).", "Together these used 3.4 vCPU-hours."]}}